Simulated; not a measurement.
{"formula": "Nb5S8", "space_group": "P312", "property": "orbital make-up of the electronic states", "method": {"name": "r²SCAN+rVV10, with Löwdin's projections of the states", "program": "our DFT code", "known_error": "In our tests on 61 crystals, our DFT code and VASP agreed within 0.05 eV on a centre and 1 point on a share nine times in ten, but another choice of orbitals often changes a share by 10 to 60% of itself, and typically moves a centre by 0.1 eV, or by 0.3 for an early metal's d and 0.7 for a metal's p."}, "notes": ["Our DFT code projects the states on free atoms' orbitals, made orthogonal by Löwdin's method, and our own script averages over energy, so counts and shares are approximate.", "A shell's centre is the mean energy of the middle 80% of its filled states, over all its element's atoms, and its marks are the means around their 10% and 90% points. Its count includes its share of the bonds, so a formally empty shell has one too.", "Energies are from the Fermi level, and states are counted down to −17 eV. A shell may have gaps between its marks, so its centre is a mean and needn't be a level. Weight in a distant band can pull a mark far out, and the centre too.", "Densities of states are of both spins, and are converged to about 5%, except beside narrow peaks and in dips. Those at the Fermi level are averaged over about 0.1 eV, so beside a steep edge they take in its tail.", "The rest of the states lies in shells that aren't named, such as most elements' outer s, or in no orbital, as between the atoms. Most metals' empty p shells aren't projected on, so their neighbours' counts and shares take in part of that weight.", "The remaining notes are on the crystal's structure and ground state.", "r²SCAN+rVV10 can give a metal moments that are too large, or that the real one lacks, and can choose the wrong order."], "caution": "The crystal's structure or ground state is in some doubt; see the notes after the results.", "structure": {"cell": {"a": 5.78, "c": 24.923}, "sites": [["Nb", "1a", 0, 0, 0], ["Nb", "2g", 0, 0, 0.1278], ["Nb", "2g", 0, 0, 0.3805], ["Nb", "2h", "1/3", "2/3", 0.1261], ["Nb", "2h", "1/3", "2/3", 0.2544], ["Nb", "2h", "1/3", "2/3", 0.3815], ["Nb", "2i", "2/3", "1/3", 0.1269], ["Nb", "2i", "2/3", "1/3", 0.3805], ["S", "6l", 0.0001, 0.3333, 0.6829], ["S", "6l", 0.3334, 0.0014, 0.5574], ["S", "6l", 0.3349, 0.0011, 0.0639], ["S", "6l", 0.3349, 0.0021, 0.1901]], "relaxed_in": "r²SCAN+rVV10", "starting_structure": "a calculated one from the Materials Project"}, "values": {"filled_shells": {"Nb 4d": {"electrons_per_atom": 4.1, "centre_eV": null, "lower_mark_eV": null, "upper_mark_eV": -0.4}, "S 3p": {"electrons_per_atom": 4.4, "centre_eV": -4.0, "lower_mark_eV": -6.1, "upper_mark_eV": -2.0}}, "states_at_the_fermi_level_per_eV_per_atom": 0.28, "mean_states_per_eV_per_atom_in_ranges_from_the_fermi_level": {"−1.5 to 0 eV": 0.45, "−0.3 to 0 eV": 0.5, "0 to 0.3 eV": 0.18, "0 to 1.5 eV": 0.26}, "shares_at_the_fermi_level_percent": {"Nb 4d": 75, "S 3p": 21, "the rest": 4}, "states_at_the_fermi_level_per_eV_per_atom_of_its_element": {"Nb 4d": 0.54, "S 3p": 0.095}}, "ground_state": {"method": "r²SCAN+rVV10", "program": "our DFT code", "energy_above_hull_meV_per_atom": 12, "magnetic_order": "ferrimagnetic", "kind_of_order_is_decided_in_this_method": false}, "notes_on_the_results": {"notes": ["Part of Nb 4d lies far down, among the s bands, which pull its lower mark down to −9.1 eV, and can pull its centre too, which comes out at −3.17 eV, so neither is given as a value.", "Within 1.5 eV of the Fermi level the density of states, per eV and atom and averaged over about 0.1 eV, is highest (0.77) at −0.35 eV. It stays above half of that from −0.68 to −0.08 eV. Within 1.5 eV of the Fermi level it is lowest (0.034) at +0.55 eV.", "The remaining notes are on the crystal's structure and ground state.", "An estimate puts this formula's other structure higher. It rests on a stored DFT result in ABINIT's r²SCAN, shifted by a fit to the scale of our DFT code's r²SCAN+rVV10. Only the shift depends on a structure that a learned potential relaxed.", "The magnetic order is undecided, since the lowest states are too close to rank with confidence."]}, "run_times": {"this_property": ["Our DFT code, r²SCAN+rVV10 single point with density of states (39 atoms, 147 k-points, 507-point k-mesh for the density of states, spin-polarised): 8.3 min on 16 vCPUs (AMD EPYC)."]}}